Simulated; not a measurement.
{"property": "hyperfine couplings of a paramagnetic defect, as ESR and ENDOR would see them", "host": "wurtzite GaN", "formula": "GaN", "defect": "Rh on a site of Ga", "symbol": "Rh_Ga", "charge": 0, "spin_S": "1", "method": "Every coupling is calculated by DFT, and not measured, in the plane-wave PAW program VASP 6.6.1 (a patched build), with the tensors as in Szász, Hornos, Marsman and Gali (Phys. Rev. B 88, 075202). Each is under its method's name: the screened hybrid HSE06; DD-PBE0, an unscreened hybrid with a share of 1/ε∞ = 0.184 of exact exchange (with ε∞ from r²SCAN in our DFT code); the meta-GGA r²SCAN; or the GGA PBEsol. With less exact exchange a trapped carrier tends to spread further. The cell has 156 sites, on r²SCAN's lattice from our DFT code, with the Γ point alone, a cutoff of 405 eV and the PAW files Ga_d_GW, N and Rh_sv_GW. The starting structure and the spin came from an earlier search over sites, shapes and spins, in r²SCAN and HSE06 in our DFT code. HSE06 relaxed it at that spin, aiming at forces under 0.05 eV/Å. Each method was then made self-consistent at that one structure and spin, from HSE06's orbitals. To show the one k-point's error, which is probably smaller in the hybrids, PBEsol was also run on a 2×2×2 Monkhorst–Pack mesh. The contact term includes VASP's perturbative term for the core's polarisation at N and Rh, which VASP finds with a GGA's potential in every method. It leaves out the frozen core's polarisation at Ga. No zero-field splitting is given, since this method can't give one for spins on heavier atoms or on separate anions. The calculation is scalar-relativistic, with no spin–orbit coupling, and so has no g shift and no orbital term. It has no vibrations either. Nuclear spins, moments and abundances are from EasySpin's table, after Stone (IAEA INDC(NDS)-0658 and 0650).", "lab_check": "For transition-metal guests' own nuclei, the method missed its check against 28 measured couplings: HSE06's median error in a coupling's size was 39%, with 8 within 30%. DD-PBE0's was 39%, r²SCAN's 51% and PBEsol's 48%. Even the 16 d³ and d⁵ ions of V to Fe, which have little orbital moment, were all too small in size in HSE06, by 30 to 57%. The 5 d⁷ and d⁸ ions of Co, Ni and Cu, whose orbital term is left out, were all too large, by 15 to 216%. For nuclei other than transition-metal guests' own, the method passed its check against 73 measured couplings of 45 centres: HSE06's median error in a coupling's size was 7%, with 65 within 30%. DD-PBE0's was 7%, r²SCAN's 10% and PBEsol's 19%. HSE06's median error in 16 measured quadrupole couplings' sizes was 8%, and 58 of 71 centres had the point group of their source's model. Signs weren't checked, and many of the measured values were read from abstracts or from others' tables. Another 8 measured centres have no finished calculation.", "known_error": "In tests in HSE06 on a few centres, the largest coupling of the atom with the most spin changed by up to 7% in a cell twice as large (5 centres, in SiC, AlN, Si₃N₄ and HfO₂), by up to 3% with a higher cutoff and finer grids (9 centres), and by under 1% when relaxed further (10). In the first two of those tests, weaker couplings changed by up to 11% and 6%. All of those were at the Γ point. For five more centres in smaller cells of InGaZnO₄, In₂O₃ and ZnO, three of them at a mean-value point, the higher cutoff and finer grids changed none by over 4%. In narrower gaps the spin reaches further, and the errors are larger: for Se⁺ in Si, in PBEsol, 512 sites on a mesh changed the nearest Si's coupling by about 20%, and a weaker one by over a factor of two. Each PAW file was tested on a few small radicals or free ions, against all-electron X2C in PySCF in the same functional, with the coupling's operator by our own code. Each isotope below has VASP's error in a for the worst test with s-like spin, and for the worst with pure p or d spin, whose a comes from polarisation alone, where there was such a test. Those errors are percentages of the all-electron HSE06 value, and a positive one lies on the side away from zero. With p or d spin, much of r²SCAN's and PBEsol's difference from HSE06 in a is this error in the core's treatment, so b and the atoms' spins compare the functionals more fairly. The field gradients weren't tested in that way. Quadrupole couplings of B, Zn, Ga, Ge and In may be somewhat off. Searching 47 defects again, with three times the random moves, found a state that was over 0.1 eV lower at 5 of their 154 stable charges (3%), all in oxides.", "definitions": "Couplings are for H = S·A·I, with the state's whole spin S, and include the sign of the isotope's magnetic moment. The isotropic part a is the contact term. The axial part b is half of the dipolar principal value of largest size, so an axial tensor has a + 2b along its axis and a − b across it. At g = 2, 28.0 MHz splits a line by 1 mT. Vzz is the electric field gradient's principal value of largest size, and η is |Vxx − Vyy|/|Vzz|. In the methods other than HSE06, b and Vzz are from the principal values whose axes lie nearest to HSE06's. An atom's spin is the net spin, in electrons, of all the space that is nearer to it than to any other atom, so a vacancy's is shared among its neighbours. The parts by angular momentum are those within its PAW sphere, which misses much of a diffuse orbital and can take in some of a neighbour's. Places are in Å from the defect's middle. They and the axes are in the Cartesian frame of the primitive cell below. A small v is a vacancy.", "notes": ["Spin lies in the d shell of Rh. Except in high-spin d⁵ and octahedral d³, the missing orbital term can change its couplings by up to a factor of three, or even their sign."], "structure_in_HSE06": {"in_words": "One Rh lies on a 4-fold site of Ga, with 4 N at 1.99 to 2.07 Å.", "atoms_as_element_x_y_z_spin": ["Rh 0.00 0.00 0.00 1.29", "N 0.00 0.00 1.99 0.00", "N -1.71 -0.99 -0.59 0.18", "N 0.00 1.98 -0.59 0.18", "N 1.72 -0.99 -0.59 0.18"]}, "spin_on_all_atoms_by_element": {"HSE06": {"Ga": 0.08, "N": 0.63, "Rh": 1.29}, "DD-PBE0": {"Ga": 0.09, "N": 0.65, "Rh": 1.25}, "r²SCAN": {"Ga": 0.09, "N": 0.67, "Rh": 1.24}, "PBEsol": {"Ga": 0.13, "N": 0.75, "Rh": 1.13}, "PBEsol on the mesh": {"Ga": 0.13, "N": 0.74, "Rh": 1.13}}, "isotopes": {"¹⁰³Rh": {"I": "1/2", "γ/2π_MHz/T": -1.348, "natural_abundance_percent": 100.0, "tests_on_radicals": {"with pure d spin": {"all_electron_a_in_HSE06_MHz": 95.3, "VASP's_error_percent": {"HSE06": 2, "r²SCAN": 7, "PBEsol": 1}}}}, "⁶⁹Ga": {"I": "3/2", "γ/2π_MHz/T": 10.248, "Q_barn": 0.171, "natural_abundance_percent": 60.108, "tests_on_radicals": {"with s-like spin": {"all_electron_a_in_HSE06_MHz": 1783, "VASP's_error_percent": {"HSE06": -1, "r²SCAN": -3, "PBEsol": 0}}, "with pure p spin": {"all_electron_a_in_HSE06_MHz": -310, "VASP's_error_percent": {"HSE06": 22, "r²SCAN": 31, "PBEsol": 5}}, "VASP's_error_in_b_in_HSE06_percent": -2}}, "¹⁴N": {"I": "1", "γ/2π_MHz/T": 3.078, "Q_barn": 0.02044, "natural_abundance_percent": 99.632, "tests_on_radicals": {"with s-like spin": {"all_electron_a_in_HSE06_MHz": 127, "VASP's_error_percent": {"HSE06": 2, "r²SCAN": 13, "PBEsol": 5}}, "with pure p spin": {"all_electron_a_in_HSE06_MHz": 26.2, "VASP's_error_percent": {"HSE06": 6, "r²SCAN": 67, "PBEsol": 22}}, "VASP's_error_in_b_in_HSE06_percent": 3}}}, "about_the_shells": "No symmetry was imposed on the runs. The approximate point group has those of the crystal's operations that keep the nearby atoms within 0.07 Å (0.2 Å in a flexible network, if its bonds match), and the main spins and their couplings within 15%, in HSE06 or on a mesh if one was run. Spins and tensors are averaged over it, since the supercell and its k-point often have less symmetry than the defect. Where they split like nuclei by more than that, the group found is too low. A shell is the nuclei of one element that lie about as far from the defect's middle and whose principal values match within about 5% of the largest, by symmetry or by chance. Its values are their mean, and its place, neighbours and axis are those of one of them. Only the defect's own atoms, those with the most spin and the most strongly coupled are given, and none that lies nearly as close to the defect's image in the next cell. The values are for one frozen structure, whose spin can be gathered on fewer atoms than ESR finds. A real centre that hops or tunnels between like distortions shows their average, and one on another of the host's sites may differ.", "approximate_point_group": "C3v", "shells": [{"nucleus": "¹⁰³Rh", "count": 1, "role": "the defect's own and the one with the most spin in HSE06", "place_Å": "0.00 0.00 0.00", "neighbours": "4 N at 1.99 to 2.07 Å", "spin_on_each_atom": {"HSE06": 1.29, "DD-PBE0": 1.255, "r²SCAN": 1.239, "PBEsol": 1.127, "PBEsol on the mesh": 1.127}, "spin_in_its_sphere_in_HSE06": {"s": 0.002, "p": 0.051, "d": 1.131, "f": 0.001}, "isotropic_a_MHz": {"HSE06": 42.6, "DD-PBE0": 39.6, "r²SCAN": 47.7, "PBEsol": 21.9, "PBEsol on the mesh": 22.1}, "core's_part_of_a_in_HSE06_MHz": 12.1, "axial_b_MHz": {"HSE06": 16.6, "DD-PBE0": 16.2, "r²SCAN": 14.9, "PBEsol": 14.9, "PBEsol on the mesh": 14.9}, "principal_values_in_HSE06_MHz": [75.8, 26.1, 26.1], "axis_of_b_in_HSE06": "0.00 0.00 1.00"}, {"nucleus": "⁶⁹Ga", "count": 3, "place_Å": "1.61 -0.93 2.63", "from_the_nearest_atom_with_the_most_spin_Å": 3.22, "neighbours": "4 N at 1.94 to 1.96 Å", "spin_on_each_atom": {"HSE06": 0.005, "DD-PBE0": 0.005, "r²SCAN": 0.006, "PBEsol": 0.007, "PBEsol on the mesh": 0.007}, "spin_in_its_sphere_in_HSE06": {"s": 0.002, "p": 0.004}, "isotropic_a_MHz": {"HSE06": 17.5, "DD-PBE0": 18.3, "r²SCAN": 21.2, "PBEsol": 22.1, "PBEsol on the mesh": 23.5}, "axial_b_MHz": {"HSE06": 1.3, "DD-PBE0": 1.36, "r²SCAN": 1.42, "PBEsol": 1.56, "PBEsol on the mesh": 1.55}, "principal_values_in_HSE06_MHz": [20.1, 16.4, 16.0], "axis_of_b_in_HSE06": "0.80 -0.46 0.37", "quadrupole_coupling_eQVzz/h_MHz": {"HSE06": 6.2, "DD-PBE0": 6.23, "r²SCAN": 6.36, "PBEsol": 6.39, "PBEsol on the mesh": 6.47}, "η_in_HSE06": 0.97}, {"nucleus": "¹⁴N", "count": 3, "place_Å": "1.72 -0.99 -0.59", "from_the_nearest_atom_with_the_most_spin_Å": 2.07, "neighbours": "3 Ga at 1.92 to 1.95 Å and 1 Rh at 2.07 Å", "spin_on_each_atom": {"HSE06": 0.182, "DD-PBE0": 0.185, "r²SCAN": 0.189, "PBEsol": 0.194, "PBEsol on the mesh": 0.193}, "spin_in_its_sphere_in_HSE06": {"s": 0.01, "p": 0.111}, "isotropic_a_MHz": {"HSE06": 12.8, "DD-PBE0": 12.2, "r²SCAN": 15.2, "PBEsol": 10.4, "PBEsol on the mesh": 10.6}, "core's_part_of_a_in_HSE06_MHz": -4.24, "axial_b_MHz": {"HSE06": 3.36, "DD-PBE0": 3.4, "r²SCAN": 3.49, "PBEsol": 3.34, "PBEsol on the mesh": 3.34}, "principal_values_in_HSE06_MHz": [19.5, 10.9, 7.96], "axis_of_b_in_HSE06": "0.86 -0.49 -0.16", "quadrupole_coupling_eQVzz/h_MHz": {"HSE06": 0.51, "DD-PBE0": 0.51, "r²SCAN": 0.51, "PBEsol": 0.52, "PBEsol on the mesh": 0.5}, "η_in_HSE06": 0.06}, {"nucleus": "⁶⁹Ga", "count": 3, "place_Å": "1.62 -0.93 -2.54", "from_the_nearest_atom_with_the_most_spin_Å": 3.15, "neighbours": "4 N at 1.94 to 1.96 Å", "spin_on_each_atom": {"HSE06": 0.0, "DD-PBE0": 0.001, "r²SCAN": 0.0, "PBEsol": 0.002, "PBEsol on the mesh": 0.002}, "spin_in_its_sphere_in_HSE06": {"s": -0.001, "p": -0.002, "d": 0.002}, "isotropic_a_MHz": {"HSE06": -12.2, "DD-PBE0": -11.9, "r²SCAN": -14.1, "PBEsol": -11.9, "PBEsol on the mesh": -11.9}, "axial_b_MHz": {"HSE06": 0.6, "DD-PBE0": 0.59, "r²SCAN": 0.69, "PBEsol": 0.58, "PBEsol on the mesh": 0.58}, "principal_values_in_HSE06_MHz": [-13.1, -12.5, -11.0], "axis_of_b_in_HSE06": "0.83 -0.48 -0.29", "quadrupole_coupling_eQVzz/h_MHz": {"HSE06": -3.18, "DD-PBE0": -3.2, "r²SCAN": -3.18, "PBEsol": -3.24, "PBEsol on the mesh": -3.27}, "η_in_HSE06": 0.72}, {"nucleus": "⁶⁹Ga", "count": 6, "place_Å": "3.22 0.00 0.06", "from_the_nearest_atom_with_the_most_spin_Å": 3.22, "neighbours": "4 N at 1.92 to 1.95 Å", "spin_on_each_atom": {"HSE06": 0.01, "DD-PBE0": 0.011, "r²SCAN": 0.01, "PBEsol": 0.014, "PBEsol on the mesh": 0.015}, "spin_in_its_sphere_in_HSE06": {"p": 0.001, "d": 0.006}, "isotropic_a_MHz": {"HSE06": 3.51, "DD-PBE0": 5.1, "r²SCAN": 3.61, "PBEsol": 10.5, "PBEsol on the mesh": 12.5}, "axial_b_MHz": {"HSE06": -1.09, "DD-PBE0": -1.17, "r²SCAN": -1.17, "PBEsol": -1.49, "PBEsol on the mesh": -1.45}, "principal_values_in_HSE06_MHz": [5.55, 3.65, 1.34], "quadrupole_coupling_eQVzz/h_MHz": {"HSE06": -5.74, "DD-PBE0": -5.7, "r²SCAN": -5.75, "PBEsol": -5.55, "PBEsol on the mesh": -5.59}, "η_in_HSE06": 0.39}, {"nucleus": "¹⁴N", "count": 1, "place_Å": "0.00 0.00 1.99", "from_the_nearest_atom_with_the_most_spin_Å": 1.99, "neighbours": "3 Ga at 1.96 Å and 1 Rh at 1.99 Å", "spin_on_each_atom": {"HSE06": 0.004, "DD-PBE0": 0.011, "r²SCAN": 0.012, "PBEsol": 0.036, "PBEsol on the mesh": 0.034}, "spin_in_its_sphere_in_HSE06": {"s": -0.001, "p": -0.011}, "isotropic_a_MHz": {"HSE06": -1.26, "DD-PBE0": -1.06, "r²SCAN": -0.13, "PBEsol": -0.55, "PBEsol on the mesh": -0.55}, "core's_part_of_a_in_HSE06_MHz": 0.3, "axial_b_MHz": {"HSE06": -1.4, "DD-PBE0": -1.28, "r²SCAN": -1.32, "PBEsol": -0.87, "PBEsol on the mesh": -0.85}, "principal_values_in_HSE06_MHz": [-4.07, 0.14, 0.14], "axis_of_b_in_HSE06": "0.00 0.00 1.00", "quadrupole_coupling_eQVzz/h_MHz": {"HSE06": 2.3, "DD-PBE0": 2.26, "r²SCAN": 2.23, "PBEsol": 2.07, "PBEsol on the mesh": 2.07}, "η_in_HSE06": 0.0}, {"nucleus": "⁶⁹Ga", "count": 6, "place_Å": "6.39 0.00 0.06", "from_the_nearest_atom_with_the_most_spin_Å": 6.39, "neighbours": "4 N at 1.94 to 1.95 Å", "spin_on_each_atom": {"HSE06": 0.001, "DD-PBE0": 0.001, "r²SCAN": 0.001, "PBEsol": 0.002, "PBEsol on the mesh": 0.002}, "spin_in_its_sphere_in_HSE06": {"p": 0.001}, "isotropic_a_MHz": {"HSE06": 2.5, "DD-PBE0": 2.84, "r²SCAN": 3.54, "PBEsol": 4.36, "PBEsol on the mesh": 5.15}, "axial_b_MHz": {"HSE06": 0.26, "DD-PBE0": 0.28, "r²SCAN": 0.32, "PBEsol": 0.36, "PBEsol on the mesh": 0.36}, "principal_values_in_HSE06_MHz": [3.01, 2.28, 2.2], "axis_of_b_in_HSE06": "0.77 0.53 0.36", "quadrupole_coupling_eQVzz/h_MHz": {"HSE06": 3.1, "DD-PBE0": 3.06, "r²SCAN": 3.08, "PBEsol": 2.89, "PBEsol on the mesh": 2.98}, "η_in_HSE06": 0.44}, {"nucleus": "¹⁴N", "count": 6, "place_Å": "4.81 -0.92 -0.58", "from_the_nearest_atom_with_the_most_spin_Å": 4.93, "neighbours": "4 Ga at 1.94 to 1.95 Å", "spin_on_each_atom": {"HSE06": 0.011, "DD-PBE0": 0.012, "r²SCAN": 0.013, "PBEsol": 0.015, "PBEsol on the mesh": 0.015}, "spin_in_its_sphere_in_HSE06": {"s": 0.001, "p": 0.007}, "isotropic_a_MHz": {"HSE06": 1.87, "DD-PBE0": 1.96, "r²SCAN": 2.36, "PBEsol": 2.47, "PBEsol on the mesh": 2.87}, "core's_part_of_a_in_HSE06_MHz": -0.25, "axial_b_MHz": {"HSE06": 0.32, "DD-PBE0": 0.33, "r²SCAN": 0.36, "PBEsol": 0.39, "PBEsol on the mesh": 0.37}, "principal_values_in_HSE06_MHz": [2.5, 1.56, 1.55], "axis_of_b_in_HSE06": "0.97 -0.18 -0.14", "quadrupole_coupling_eQVzz/h_MHz": {"HSE06": -0.2, "DD-PBE0": -0.19, "r²SCAN": -0.18, "PBEsol": -0.16, "PBEsol on the mesh": -0.16}, "η_in_HSE06": 0.32}], "agreement_between_methods": {"about": "Each is against HSE06. The overlap is 1 − Σ|s − s′|/Σ(|s| + |s′|) over all atoms, and is 1 where their spins are the same. The counts and the mean are over the shells above that have a principal value of 5 MHz or more in HSE06, and the mean is of the changes' sizes, in the principal value whose axis lies nearest to that of HSE06's largest.", "DD-PBE0": {"overlap_of_the_atoms'_spins": 0.98, "shells_with_the_same_sign_of_a": "5 of 5", "same_strongest_shell": true, "mean_change_in_the_largest_principal_value_percent": 9}, "r²SCAN": {"overlap_of_the_atoms'_spins": 0.97, "shells_with_the_same_sign_of_a": "5 of 5", "same_strongest_shell": true, "mean_change_in_the_largest_principal_value_percent": 11}, "PBEsol": {"overlap_of_the_atoms'_spins": 0.92, "shells_with_the_same_sign_of_a": "5 of 5", "same_strongest_shell": true, "mean_change_in_the_largest_principal_value_percent": 41}}, "host_crystal": {"space_group": "P6_3mc", "primitive_cell_Å": ["3.1839 0.0000 0.0000", "-1.5920 2.7574 0.0000", "0.0000 0.0000 5.1846"], "supercell_matrix": [[3, -1, 1], [-2, -3, 2], [1, -2, -2]], "nearest_image_Å": 12.6}, "run_times": ["a rough start in PBEsol or PBEsol+U, an HSE06 relaxation, and the couplings in HSE06 and then in the three other methods, and in PBEsol on a mesh, in VASP (156 atoms): 12,018 s on 32 vCPUs (AMD EPYC)."]}